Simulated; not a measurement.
{"series": "Responses to fields and strains: HfO2 with 2 Y on cation sites and 1 anion vacancy, in a cell of 32 formula units, stress-free", "what_changes": "the dopants' arrangement", "about": "These values are gathered from the members' own records, and the series may have further members that aren't given here. A pair of members is compared in the methods that have both. The methods disagree on it if two put it in opposite orders, each by more than any stated margin, and it's otherwise too close to tell if one is within that margin. Signs are counted likewise. A percentage is null where the mean size is within the margin. Agreement between methods doesn't show that they're right.", "quantities": [{"quantity": "the polar phase's mean static permittivity", "methods_and_checks": ["DFT, for one domain at 0 K, from structures that the learned potential PET-MAD proposed. Each functional has its own relaxations. Against measurements, the static permittivity of stress-free cells in r²SCAN+rVV10 had errors of −31 to +145% (8 values) in HfO2 and its alloys and −11 to +27% (6 values) in ZrO2 and its alloys."], "members": [{"member": "in quasi-random arrangement 1", "r²SCAN+rVV10": 21.0, "r²SCAN": 21.7, "PBEsol": 22.3, "LDA": 21.2, "HSE06": 20.9}, {"member": "in quasi-random arrangement 2", "r²SCAN+rVV10": 21.3, "r²SCAN": 22.0, "PBEsol": 22.6, "LDA": 21.4, "HSE06": 21.2}, {"member": "in quasi-random arrangement 3", "r²SCAN+rVV10": 20.9, "r²SCAN": 21.5, "PBEsol": 22.2, "LDA": 21.1, "HSE06": 20.8}, {"member": "filling adjacent cation planes in turn, normal to the polar phase's b axis", "r²SCAN+rVV10": 21.3, "r²SCAN": 22.1, "PBEsol": 22.6, "LDA": 21.4, "HSE06": 21.3}, {"member": "filling adjacent cation planes in turn, normal to the polar phase's c axis", "r²SCAN+rVV10": 21.2, "r²SCAN": 21.9, "PBEsol": 22.5, "LDA": 21.4, "HSE06": 21.1}], "agreement": {"margin": 0.2, "all methods": {"on_each_member's_sign": {"agree": 5, "disagree": 0}, "on_each_pair's_order": {"agree": 3, "disagree": 0, "too_close_to_tell": 7}}, "r²SCAN against r²SCAN+rVV10": {"on_each_member's_sign": {"agree": 5, "disagree": 0}, "on_each_pair's_order": {"agree": 5, "disagree": 0, "too_close_to_tell": 5}, "mean_difference": 0.7, "mean_absolute_difference_as_percent_of_the_mean_size": 3.3, "mean_absolute_difference_in_changes_between_members_as_percent_of_their_mean_size": 36.4}, "PBEsol against r²SCAN+rVV10": {"on_each_member's_sign": {"agree": 5, "disagree": 0}, "on_each_pair's_order": {"agree": 5, "disagree": 0, "too_close_to_tell": 5}, "mean_difference": 1.3, "mean_absolute_difference_as_percent_of_the_mean_size": 6.1, "mean_absolute_difference_in_changes_between_members_as_percent_of_their_mean_size": 0.0}, "LDA against r²SCAN+rVV10": {"on_each_member's_sign": {"agree": 5, "disagree": 0}, "on_each_pair's_order": {"agree": 3, "disagree": 0, "too_close_to_tell": 7}, "mean_difference": 0.16, "mean_absolute_difference_as_percent_of_the_mean_size": 0.8, "mean_absolute_difference_in_changes_between_members_as_percent_of_their_mean_size": 27.3}, "HSE06 against r²SCAN+rVV10": {"on_each_member's_sign": {"agree": 5, "disagree": 0}, "on_each_pair's_order": {"agree": 5, "disagree": 0, "too_close_to_tell": 5}, "mean_difference": -0.08, "mean_absolute_difference_as_percent_of_the_mean_size": 0.4, "mean_absolute_difference_in_changes_between_members_as_percent_of_their_mean_size": 18.2}}}, {"quantity": "the polar phase's e33, in C/m²", "methods_and_checks": ["DFT, for one domain at 0 K, from structures that the learned potential PET-MAD proposed. Each functional has its own relaxations. Signs are for an axis along the polarisation, as counted from the fluorite structure. This quantity wasn't checked against measurements in HfO2 or ZrO2."], "members": [{"member": "in quasi-random arrangement 1", "r²SCAN+rVV10": -1.34, "r²SCAN": -1.21, "PBEsol": -1.26, "LDA": -1.4, "HSE06": -1.2}, {"member": "in quasi-random arrangement 2", "r²SCAN+rVV10": -1.36, "r²SCAN": -1.23, "PBEsol": -1.27, "LDA": -1.41, "HSE06": -1.21}, {"member": "in quasi-random arrangement 3", "r²SCAN+rVV10": -1.19, "r²SCAN": -1.06, "PBEsol": -1.13, "LDA": -1.26, "HSE06": -1.06}, {"member": "filling adjacent cation planes in turn, normal to the polar phase's b axis", "r²SCAN+rVV10": -1.53, "r²SCAN": -1.4, "PBEsol": -1.44, "LDA": -1.59, "HSE06": -1.4}, {"member": "filling adjacent cation planes in turn, normal to the polar phase's c axis", "r²SCAN+rVV10": -1.39, "r²SCAN": -1.24, "PBEsol": -1.29, "LDA": -1.45, "HSE06": -1.2}], "agreement": {"margin": 0.015, "all methods": {"on_each_member's_sign": {"agree": 5, "disagree": 0}, "on_each_pair's_order": {"agree": 7, "disagree": 0, "too_close_to_tell": 3}}, "r²SCAN against r²SCAN+rVV10": {"on_each_member's_sign": {"agree": 5, "disagree": 0}, "on_each_pair's_order": {"agree": 9, "disagree": 0, "too_close_to_tell": 1}, "mean_difference": 0.134, "mean_absolute_difference_as_percent_of_the_mean_size": 9.8, "mean_absolute_difference_in_changes_between_members_as_percent_of_their_mean_size": 5.5}, "PBEsol against r²SCAN+rVV10": {"on_each_member's_sign": {"agree": 5, "disagree": 0}, "on_each_pair's_order": {"agree": 9, "disagree": 0, "too_close_to_tell": 1}, "mean_difference": 0.084, "mean_absolute_difference_as_percent_of_the_mean_size": 6.2, "mean_absolute_difference_in_changes_between_members_as_percent_of_their_mean_size": 12.3}, "LDA against r²SCAN+rVV10": {"on_each_member's_sign": {"agree": 5, "disagree": 0}, "on_each_pair's_order": {"agree": 9, "disagree": 0, "too_close_to_tell": 1}, "mean_difference": -0.06, "mean_absolute_difference_as_percent_of_the_mean_size": 4.4, "mean_absolute_difference_in_changes_between_members_as_percent_of_their_mean_size": 5.5}, "HSE06 against r²SCAN+rVV10": {"on_each_member's_sign": {"agree": 5, "disagree": 0}, "on_each_pair's_order": {"agree": 7, "disagree": 0, "too_close_to_tell": 3}, "mean_difference": 0.148, "mean_absolute_difference_as_percent_of_the_mean_size": 10.9, "mean_absolute_difference_in_changes_between_members_as_percent_of_their_mean_size": 19.2}}}, {"quantity": "the polar phase's d33 with its plane clamped, in pm/V", "methods_and_checks": ["DFT, for one domain at 0 K, from structures that the learned potential PET-MAD proposed. Each functional has its own relaxations. Signs are for an axis along the polarisation, as counted from the fluorite structure. This quantity wasn't checked against measurements in HfO2 or ZrO2."], "members": [{"member": "in quasi-random arrangement 1", "r²SCAN+rVV10": -3.44, "r²SCAN": -3.09, "PBEsol": -3.36, "LDA": -3.6, "HSE06": -3.0}, {"member": "in quasi-random arrangement 2", "r²SCAN+rVV10": -3.43, "r²SCAN": -3.09, "PBEsol": -3.34, "LDA": -3.56, "HSE06": -3.0}, {"member": "in quasi-random arrangement 3", "r²SCAN+rVV10": -2.95, "r²SCAN": -2.63, "PBEsol": -2.94, "LDA": -3.15, "HSE06": -2.59}, {"member": "filling adjacent cation planes in turn, normal to the polar phase's b axis", "r²SCAN+rVV10": -3.99, "r²SCAN": -3.63, "PBEsol": -3.9, "LDA": -4.18, "HSE06": -3.56}, {"member": "filling adjacent cation planes in turn, normal to the polar phase's c axis", "r²SCAN+rVV10": -3.55, "r²SCAN": -3.14, "PBEsol": -3.44, "LDA": -3.72, "HSE06": -2.99}], "agreement": {"margin": 0.05, "all methods": {"on_each_member's_sign": {"agree": 5, "disagree": 0}, "on_each_pair's_order": {"agree": 7, "disagree": 0, "too_close_to_tell": 3}}, "r²SCAN against r²SCAN+rVV10": {"on_each_member's_sign": {"agree": 5, "disagree": 0}, "on_each_pair's_order": {"agree": 7, "disagree": 0, "too_close_to_tell": 3}, "mean_difference": 0.356, "mean_absolute_difference_as_percent_of_the_mean_size": 10.3, "mean_absolute_difference_in_changes_between_members_as_percent_of_their_mean_size": 9.1}, "PBEsol against r²SCAN+rVV10": {"on_each_member's_sign": {"agree": 5, "disagree": 0}, "on_each_pair's_order": {"agree": 9, "disagree": 0, "too_close_to_tell": 1}, "mean_difference": 0.076, "mean_absolute_difference_as_percent_of_the_mean_size": 2.2, "mean_absolute_difference_in_changes_between_members_as_percent_of_their_mean_size": 9.5}, "LDA against r²SCAN+rVV10": {"on_each_member's_sign": {"agree": 5, "disagree": 0}, "on_each_pair's_order": {"agree": 9, "disagree": 0, "too_close_to_tell": 1}, "mean_difference": -0.17, "mean_absolute_difference_as_percent_of_the_mean_size": 4.9, "mean_absolute_difference_in_changes_between_members_as_percent_of_their_mean_size": 7.7}, "HSE06 against r²SCAN+rVV10": {"on_each_member's_sign": {"agree": 5, "disagree": 0}, "on_each_pair's_order": {"agree": 7, "disagree": 0, "too_close_to_tell": 3}, "mean_difference": 0.444, "mean_absolute_difference_as_percent_of_the_mean_size": 12.8, "mean_absolute_difference_in_changes_between_members_as_percent_of_their_mean_size": 18.6}}}, {"quantity": "the tetragonal phase's mean static permittivity", "methods_and_checks": ["DFT, for one domain at 0 K, from structures that the learned potential PET-MAD proposed. Each functional has its own relaxations. Against measurements, the static permittivity of stress-free cells in r²SCAN+rVV10 had errors of −31 to +145% (8 values) in HfO2 and its alloys and −11 to +27% (6 values) in ZrO2 and its alloys."], "members": [{"member": "in quasi-random arrangement 1", "note": "In r²SCAN and HSE06 the tetragonal cell has distorted with the cell's own period, and only 42 to 53% of the Hf and Zr that could have eight bonds keep them. That can halve its permittivity. The other methods are in a less distorted form. The tetragonal phase's ions don't respond linearly to fields of ±1 MV/cm in r²SCAN+rVV10, so its linear values may hold only for much smaller ones.", "r²SCAN+rVV10": 58.6, "r²SCAN": 31.0, "PBEsol": 59.4, "LDA": 42.0, "HSE06": 36.7}, {"member": "in quasi-random arrangement 2", "note": "In r²SCAN and HSE06 the tetragonal cell has distorted with the cell's own period, and only 38 to 46% of the Hf and Zr that could have eight bonds keep them. That can halve its permittivity. The other methods are in a less distorted form. In r²SCAN+rVV10 the tetragonal cell would deform if it were wholly free, so its permittivity is only that of a held cell. The other methods weren't tested for that. The tetragonal phase's ions don't respond linearly to fields of ±1 MV/cm in r²SCAN+rVV10, so its linear values may hold only for much smaller ones.", "PBEsol": 153.6, "LDA": 53.3, "HSE06": 27.3}, {"member": "in quasi-random arrangement 3", "note": "In r²SCAN and HSE06 the tetragonal cell has distorted with the cell's own period, and only 27 to 53% of the Hf and Zr that could have eight bonds keep them. That can halve its permittivity. The other methods are in a less distorted form.", "r²SCAN+rVV10": 58.1, "r²SCAN": 28.2, "PBEsol": 59.7, "LDA": 42.0, "HSE06": 36.7}, {"member": "filling adjacent cation planes in turn, normal to the polar phase's b axis", "note": "In every method the tetragonal cell has distorted with the cell's own period, and only 46 to 72% of the Hf and Zr that could have eight bonds keep them. That can halve its permittivity. In r²SCAN+rVV10 the tetragonal cell would deform if it were wholly free, so its permittivity is only that of a held cell. The other methods weren't tested for that. The tetragonal phase's atoms moved further after its cell was relaxed, which leaves a stress of 0.4 GPa in PBEsol.", "PBEsol": 44.3, "LDA": 48.2, "HSE06": 55.6}, {"member": "filling adjacent cation planes in turn, normal to the polar phase's c axis", "note": "In r²SCAN and HSE06 the tetragonal cell has distorted with the cell's own period, and only 57 to 65% of the Hf and Zr that could have eight bonds keep them. That can halve its permittivity. The other methods are in a less distorted form. In r²SCAN+rVV10 the tetragonal cell would deform if it were wholly free, so its permittivity is only that of a held cell. The other methods weren't tested for that.", "PBEsol": 64.0, "LDA": 40.4, "HSE06": 45.0}]}, {"quantity": "the monoclinic phase's mean static permittivity", "methods_and_checks": ["DFT, for one domain at 0 K, from structures that the learned potential PET-MAD proposed. Each functional has its own relaxations. Against measurements, the static permittivity of stress-free cells in r²SCAN+rVV10 had errors of −31 to +145% (8 values) in HfO2 and its alloys and −11 to +27% (6 values) in ZrO2 and its alloys."], "members": [{"member": "in quasi-random arrangement 1", "r²SCAN+rVV10": 17.1, "r²SCAN": 17.5, "PBEsol": 18.1, "LDA": 17.3, "HSE06": 16.9}, {"member": "in quasi-random arrangement 2", "r²SCAN+rVV10": 17.0, "r²SCAN": 17.4, "PBEsol": 17.9, "LDA": 17.1, "HSE06": 16.7}, {"member": "in quasi-random arrangement 3", "r²SCAN+rVV10": 17.0, "r²SCAN": 17.4, "PBEsol": 18.0, "LDA": 17.2, "HSE06": 16.8}, {"member": "filling adjacent cation planes in turn, normal to the polar phase's b axis", "r²SCAN+rVV10": 17.2, "r²SCAN": 17.6, "PBEsol": 18.1, "LDA": 17.3, "HSE06": 16.9}, {"member": "filling adjacent cation planes in turn, normal to the polar phase's c axis", "r²SCAN+rVV10": 17.0, "r²SCAN": 17.4, "PBEsol": 18.0, "LDA": 17.2, "HSE06": 16.8}], "agreement": {"margin": 0.2, "all methods": {"on_each_member's_sign": {"agree": 5, "disagree": 0}, "on_each_pair's_order": {"agree": 0, "disagree": 0, "too_close_to_tell": 10}}, "r²SCAN against r²SCAN+rVV10": {"on_each_member's_sign": {"agree": 5, "disagree": 0}, "on_each_pair's_order": {"agree": 0, "disagree": 0, "too_close_to_tell": 10}, "mean_difference": 0.4, "mean_absolute_difference_as_percent_of_the_mean_size": 2.3, "mean_absolute_difference_in_changes_between_members_as_percent_of_their_mean_size": null}, "PBEsol against r²SCAN+rVV10": {"on_each_member's_sign": {"agree": 5, "disagree": 0}, "on_each_pair's_order": {"agree": 0, "disagree": 0, "too_close_to_tell": 10}, "mean_difference": 0.96, "mean_absolute_difference_as_percent_of_the_mean_size": 5.6, "mean_absolute_difference_in_changes_between_members_as_percent_of_their_mean_size": null}, "LDA against r²SCAN+rVV10": {"on_each_member's_sign": {"agree": 5, "disagree": 0}, "on_each_pair's_order": {"agree": 0, "disagree": 0, "too_close_to_tell": 10}, "mean_difference": 0.16, "mean_absolute_difference_as_percent_of_the_mean_size": 0.9, "mean_absolute_difference_in_changes_between_members_as_percent_of_their_mean_size": null}, "HSE06 against r²SCAN+rVV10": {"on_each_member's_sign": {"agree": 5, "disagree": 0}, "on_each_pair's_order": {"agree": 0, "disagree": 0, "too_close_to_tell": 10}, "mean_difference": -0.24, "mean_absolute_difference_as_percent_of_the_mean_size": 1.4, "mean_absolute_difference_in_changes_between_members_as_percent_of_their_mean_size": null}}}]}